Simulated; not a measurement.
{"formula": "Co2O3F", "space_group": "Cmce", "property": "band gap", "method": {"name": "HSE06, without phonons or spin–orbit coupling", "program": "dft", "known_error": "In our tests on 44 magnetic insulators of 3d metals, HSE06 missed the measured gap, mostly an edge of absorption, by 0.7 eV on average, and was usually too wide."}, "notes": ["HSE06 can hold up moments and open a false gap in a compound that is really a metal, as many with one d electron or a mixed valence are.", "Coordinates of k are in the reciprocal axes of the conventional cell.", "The remaining notes are on the crystal's structure and ground state.", "r²SCAN+U can choose the wrong magnetic order, or give one to a crystal that really has none."], "caution": "The crystal's structure or ground state is in some doubt; see the notes after the results.", "structure": {"cell": {"a": 6.055, "b": 11.972, "c": 6.461}, "sites": [["Co", "8e", 0.25, 0.1245, 0.25], ["Co", "8f", 0, 0.1256, 0.715], ["O", "8e", 0.25, 0.2707, 0.25], ["O", "8e", 0.25, 0.4784, 0.25], ["O", "8f", 0, 0.1238, 0.4299], ["F", "8f", 0, 0.1255, 0.0304]], "relaxed_in": "r²SCAN+U (U = 2.3 eV on Co)", "starting_structure": "a calculated one from the Materials Project"}, "values": {"band_gap_eV": 0.94, "gap_type": "indirect", "valence_top_at": "zone-boundary point k = (0, 1, 0)", "conduction_bottom_at": "zone-boundary point k = (0, 0, 0.5)", "least_direct_gap_eV": 1.39, "least_direct_gap_at": "zone-boundary point k = (0, 1, 0.5)", "sizes_of_the_largest_moments_within_atomic_spheres_μB": {"Co": 2.97, "O": 0.15, "F": 0.15}}, "ground_state": {"method": "r²SCAN+U", "program": "dft", "energy_above_hull_meV_per_atom": 179, "band_gap_eV": 0.09, "magnetic_order": "antiferromagnetic", "kind_of_order_is_decided_in_this_method": false}, "notes_on_the_results": {"notes": ["The remaining notes are on the crystal's structure and ground state.", "Another structure of this formula, one from the Materials Project in space group C2/m, lies 9 meV per atom below the crystal."]}, "run_times": {"this_property": ["HSE06 single point with band energies, 3 runs (24 atoms, 36 k-points, spin-polarised): from 91 s (bands at 5 k-points) to 2.1 min (bands at 4 k-points) on 16 vCPUs (AMD EPYC), summing to 5.4 min.", "PBEsol+U single point, 6 runs (24 atoms, 3×3×3 k-mesh, spin-polarised): 18 to 30 s each on 4 vCPUs (AMD EPYC), summing to 2.5 min.", "PBEsol+U search for the lowest filling of the orbitals (24 atoms, 3×3×3 k-mesh, spin-polarised, light settings): 2.5 min on 4 vCPUs (AMD EPYC).", "Together these used 1.8 vCPU-hours."]}}